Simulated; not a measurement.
{"formula": "Ti5Nb5Sb6", "space_group": "Amm2", "property": "plasma frequency and Fermi velocity", "method": {"name": "r²SCAN", "program": "The DFT code and BoltzTraP2 26.3.1", "known_error": "In our tests on 28 metals, its plasma frequencies missed the measured ones by 13% in the median and were mostly too high, most of all in the magnets Fe and FeSn, at 1.7 and 2.6 times the measured."}, "notes": ["BoltzTraP2 interpolated the bands from 784 irreducible k-points. The sums over the Fermi surface are at 300 K, without spin–orbit coupling. The plasma frequency is Drude's, unscreened. All electrons are taken to have one mean free path λ, which isn't calculated. Correlations that make electrons heavier are left out."], "values": {"plasma_frequency_eV": 1.71, "rms_fermi_velocity_1e5_m_per_s": 1.88, "resistivity_times_mean_free_path_1e-16_ohm_m2": 33.3, "lowest_plasma_frequency_eV": 1.66, "highest_plasma_frequency_eV": 1.78, "resistivity_times_mean_free_path_along_best_axis_1e-16_ohm_m2": 32.0, "resistivity_times_mean_free_path_along_worst_axis_1e-16_ohm_m2": 34.5}, "structure": {"cell": {"a": 5.393, "b": 13.974, "c": 8.115}, "sites": [["Ti", "2a", 0, 0, 0], ["Ti", "8f", 0.243, 0.1672, 0.2294], ["Nb", "2b", 0.5, 0, 0.5189], ["Nb", "4d", 0, 0.1364, 0.5913], ["Nb", "4e", 0.5, 0.0993, 0.828], ["Sb", "2a", 0, 0, 0.3493], ["Sb", "2b", 0.5, 0, 0.1339], ["Sb", "4d", 0, 0.1851, 0.9172], ["Sb", "4e", 0.5, 0.2043, 0.5244]], "relaxed_in": "r²SCAN", "starting_structure": "a calculated one from the Alexandria database"}, "ground_state": {"method": "r²SCAN", "program": "dft", "energy_above_hull_meV_per_atom": 100, "magnetic_order": "none"}, "notes_on_the_results": {"notes": ["The plasma frequency is 1.78 eV along a, 1.69 along c and 1.66 along b, with a root mean square of 1.71. On their own k-mesh, these sums have 0.61 states per eV and atom at the Fermi level.", "The resistivity times λ is 32.0 × 10⁻¹⁶ Ω m² along a, 33.6 along b and 34.5 along c, with a harmonic mean of 33.3."]}, "run_times": {"this_property": ["r²SCAN single point with band energies, 7 runs (16 atoms, 160 k-points): from 22 s (bands at 54 k-points) to 2.1 min (bands at 784 k-points) on 16 vCPUs (Intel Xeon), summing to 9.1 min.", "BoltzTraP2, band interpolation and Boltzmann transport, 4 runs (16 atoms): from 4 s (11 bands, 325 irreducible k-points) to 9 s (11 bands, 784 irreducible k-points) on 4 vCPUs (Intel Xeon), summing to 23 s.", "Together these used 2.5 vCPU-hours."]}}